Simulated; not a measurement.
{"formula": "La3Au2Sb3", "space_group": "P6_3/mmc", "property": "optical response and colour of a metal", "method": {"name": "r²SCAN+rVV10", "program": "dft", "known_error": "In our tests on 21 metals, its reflectance near 633 nm missed the measured one by 4 percentage points in the median, but by 19 to 28 in copper, TiN and AuAl₂, and in an earlier test by 38 in VN."}, "notes": ["The spectrum is that of independent particles, without local fields or spin–orbit coupling. The free electrons' damping isn't calculated, but taken as 0.1 eV. The transitions between bands are smeared by 0.1 eV, and their lifetimes, which would smooth peaks and dips, are left out.", "A reflectance is a flat surface's at normal incidence, and the colour is that of its mirror reflection in daylight. They and ε are means over polarisations. The film is free-standing and has that mean ε, and the sunlight is AM1.5G. The sphere is far smaller than the wavelength, and a value for a range is a mean over photon energy.", "r²SCAN+rVV10 puts the filled d bands of Au too high, so any transitions from them begin too low, in a true metal by some tenths of an eV. r²SCAN+rVV10 misplaces the f levels of La, so the transitions from or to them are unreliable."], "caution": "Some of these results are doubtful; see the notes after them.", "structure": {"cell": {"a": 4.648, "c": 24.488}, "sites": [["La", "2c", "1/3", "2/3", 0.25], ["La", "4f", "1/3", "2/3", 0.076], ["Au", "4e", 0, 0, 0.1875], ["Sb", "2a", 0, 0, 0], ["Sb", "4f", "1/3", "2/3", 0.6537]], "relaxed_in": "r²SCAN+rVV10", "starting_structure": "a calculated one, made by putting other elements into a structure from the Materials Project or the Crystallography Open Database and relaxing it with the learned potential PET-OMat"}, "values": {"unscreened_plasma_energy_of_free_electrons_eV": null, "polarisation_of_plasmon_and_onset": "none, as they are those of the mean ε", "lowest_plasmon_eV": null, "interband_onset_eV": null, "reflectance_percent": {"450 nm": 44, "550 nm": 45, "633 nm": 49, "650 nm": 50}, "permittivity_at_633_nm": {"ε1": 6.5, "ε2": 20}, "interband_ε2": {"0.5 eV": 5.6, "0.75 eV": 14, "1 eV": 19, "1.25 eV": 15, "1.5 eV": 17, "2 eV": 19, "3 eV": 14, "5 eV": 8.3}, "colour_CIELAB": {"L*": 73, "a*": 3, "b*": 1, "C*": 4}, "sunlight_absorbed_by_an_opaque_piece_percent": 53, "daylight_through_a_10_nm_film_percent": 28, "width_of_hyperbolic_range_eV": 0.0, "absorption_of_a_small_sphere_in_water_um2_per_um3": {"400 to 700 nm": 13, "700 to 1350 nm": 3.5}, "mean_interband_ε2_from_800_to_2500_nm": 15}, "ground_state": {"method": "r²SCAN+rVV10", "program": "dft", "energy_above_hull_meV_per_atom": 0, "magnetic_order": "none"}, "notes_on_the_results": {"notes": ["In this method it is a semimetal, whose few free carriers depend on how the Fermi level is smeared. Their plasma energy comes out about 0.5 eV (0.5 across c and 0.2 along c), which is too rough to count as a value, and the plasmon gets none either.", "Up to 8 eV, the mean ε₂ of the transitions between bands has local peaks of 20 at 0.9 eV and 23 at 1.8 eV. It is already over 1 at 0.3 eV, the lowest energy that is looked at, so no onset is given.", "At 633 nm, depending on the polarisation, it reflects 51% across c and 44% along c, a contrast of 7 points.", "The absorption of a small sphere of it in water has no strong, clear peak between 0.5 and 5 eV, but rises to 53 μm² per μm³ by 5 eV. The sphere's plasmon needs ε₁ near −3.5 and a small ε₂.", "From 3.40 eV to 3.83 eV, ε₁ is negative for one polarisation and positive for another, and that is the widest of several such stretches. But to count as hyperbolic it has to be larger in size than ε₂ in both, and no such range is 0.05 eV wide. Within that stretch it comes nearest at 3.73 eV, where ε is −0.95 + 11i across c and 1.1 + 13i along c.", "The remaining notes are on the crystal's structure and ground state.", "The ground state's bands, in r²SCAN+rVV10, touch or overlap only slightly, and that functional can close a real gap."]}, "run_times": {"this_property": ["r²SCAN+rVV10 single point with independent-particle optics (16 atoms, 128 k-points, 312 bands, k·p interpolation between the k-points): 4.2 min on 4 vCPUs (AMD EPYC)."]}}